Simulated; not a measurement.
{"formula": "Sr2Si5N8", "space_group": "Pmn2_1", "property": "relaxed structure and ground state", "method": {"name": "r²SCAN", "program": "VASP 6.6.1", "in_general": "The crystal is relaxed with density functional theory in VASP, a plane-wave PAW code, using r²SCAN, a meta-GGA functional, with spin. DFT starts from a learned potential's guess (PET-MAD or PET-OMat) where that lies near the starting structure, and from the starting structure too where the guess goes far. A few collinear magnetic orders are tried wherever a moment survives, and the relaxation keeps the starting symmetry unless such an order lowers it. All this is at 0 K, for perfectly ordered crystals, without zero-point energy, spin–orbit coupling, a Hubbard U or long-range dispersion forces. VASP gives the energies, forces and stresses, and our own optimiser moves the atoms and the cell, with the stress corrected for the finite cutoff."}, "values": {"volume_Å3_per_atom": 12.12, "density_g_per_cm3": 3.91, "formation_energy_eV_per_atom": -1.389, "cohesive_energy_eV_per_atom": 5.73, "band_gap_eV": 3.73, "least_direct_gap_eV": 3.76, "magnetic_order": "none"}, "structure": {"cell": {"a": 5.706, "b": 6.833, "c": 9.327}, "sites": [["Sr", "2a", 0, 0.1166, 0], ["Sr", "2a", 0, 0.1282, 0.3681], ["Si", "2a", 0, 0.5801, 0.907], ["Si", "2a", 0, 0.5982, 0.4663], ["Si", "2a", 0, 0.9453, 0.6905], ["Si", "4b", 0.2482, 0.6672, 0.1852], ["N", "2a", 0, 0.414, 0.595], ["N", "2a", 0, 0.5746, 0.0964], ["N", "2a", 0, 0.8093, 0.846], ["N", "2a", 0, 0.8254, 0.5298], ["N", "4b", 0.2473, 0.0872, 0.6962], ["N", "4b", 0.2494, 0.5559, 0.3572]], "relaxed_in": "r²SCAN", "starting_structure": "a calculated one from the Materials Project", "before_relaxation": {"space_group": "Pmn2_1", "cell": {"a": 5.708, "b": 6.839, "c": 9.331}, "sites": [["Sr", "2a", 0, 0.1175, 0], ["Sr", "2a", 0, 0.1288, 0.3683], ["Si", "2a", 0, 0.5801, 0.907], ["Si", "2a", 0, 0.5981, 0.4662], ["Si", "2a", 0, 0.9453, 0.6907], ["Si", "4b", 0.2483, 0.6672, 0.1852], ["N", "2a", 0, 0.4141, 0.5949], ["N", "2a", 0, 0.5747, 0.0964], ["N", "2a", 0, 0.8091, 0.8459], ["N", "2a", 0, 0.8251, 0.5301], ["N", "4b", 0.247, 0.0873, 0.6963], ["N", "4b", 0.2494, 0.5559, 0.3571]]}}, "notes_on_the_results": {"notes": ["Relaxed Sr₂Si₅N₈: space group Pmn2_1, 30 atoms in the primitive cell, 12.12 Å³ per atom, 3.91 g/cm³", "Neighbours: Sr1 has 10 N at 2.54 to 3.26 Å and 1 Si at 3.11 Å [1 more N at 3.81 Å]. Sr2 has 8 N (6 at 2.56 to 2.89 and 2 at 3.25 Å) and 4 Si (1 at 3.26 and 3 at 3.34 Å) [2 more N at 3.38 Å]. Si1, Si2 and Si4 have 4 N at 1.66 to 1.77 Å [SiN₄ tetrahedron, angles 105 to 115°]. Si3 has 4 N (3 at 1.71 and 1 at 1.72 Å) [SiN₄ tetrahedron, angles 106 to 119°]. N1 has 3 Si (1 at 1.74 and 2 at 1.75 Å) and 1 Sr at 2.88 Å. N2 has 3 Si (2 at 1.76 and 1 at 1.77 Å) and 1 Sr at 3.26 Å. N3 and N4 have 2 Si at 1.66 to 1.72 Å (140 to 143° apart) and 3 Sr (1 at 2.54 to 2.56 and 2 at 2.89 Å). N5 has 2 Si at 1.68 and 1.71 Å (125° apart) and 3 Sr (1 at 2.61, 1 at 2.71 and 1 at 3.17 Å). N6 has 3 Si at 1.77 Å and 2 Sr at 2.97 and 3.25 Å. The shortest Si–Si distance is 2.83 Å and Sr–Sr 3.43 Å.", "Formation energy: −1.389 eV per atom, from fcc Sr (space group Fm-3m, ferromagnetic in r²SCAN, unlike the real metal; the moments lower it by about 8 meV per atom), Si (space group Fd-3m) and N₂ molecules.", "Magnetism: no moments survive from a start with parallel spins.", "Band gap (r²SCAN): 3.73 eV, indirect, from a point near k = (0, 0.2, 0) to the zone-boundary point k = (0, 0.5, 0). At their nearest, the two edges' k-points lie 0.28 Å⁻¹ apart. The least direct gap is 3.76 eV, at a point near k = (0, 0.15, 0). Here k is in the reciprocal axes of the conventional cell."]}, "run_times": {"this_calculation": ["VASP, r²SCAN single point (30 atoms, 18 k-points, spin-polarised, light settings): 6.6 min on 4 vCPUs (Intel Xeon).", "VASP, r²SCAN single point (30 atoms, 72 k-points): 2.9 min on 16 vCPUs (AMD EPYC).", "The learned potential PET-OMat, finite-difference Hessian to precondition DFT's relaxation (30 atoms): 16 s on 4 vCPUs (AMD EPYC).", "VASP, r²SCAN relaxation (30 atoms, 18 k-points, 2 steps): 2.5 min on 16 vCPUs (AMD EPYC).", "VASP, r²SCAN single point with band energies (30 atoms, 36 k-points, bands at 76 k-points): 5.6 min on 16 vCPUs (AMD EPYC).", "Together these used 3.4 vCPU-hours."]}}